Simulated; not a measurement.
{"formula": "Li6CoBr6Cl2", "space_group": "R-3m", "property": "electric field gradients and quadrupole couplings", "method": {"name": "r²SCAN+U (U = 2.3 eV on Co)", "program": "dft", "known_error": "In our tests on 74 crystals, none a known magnet or with a U, 83 quadrupole couplings lay typically 10% from the measured ones, but small ones can be far off, and in four salts with nearly degenerate d orbitals Fe's Mössbauer splittings were mostly 1.6 to 3 times too large."}, "notes": ["The gradients are for atoms at rest. Vzz is the tensor's principal value of largest size. A coupling is the size of eQVzz/h, for the isotope's tabulated quadrupole moment Q (Stone, IAEA, INDC(NDS)-0833, 2021). A site's number counts its element's sites in the structure's order.", "The gradients are those of the magnetic state, whose order, uneven filling of the orbitals or slight distortion can give a site a gradient or an asymmetry that the structure's symmetry forbids. Where it makes a site's atoms differ, the largest is given. An NQR line leaves out the hyperfine field of that order, which would split it.", "The remaining notes are on the crystal's structure and ground state.", "In our tests on five chlorides and bromides, the gap in r²SCAN with a U was up to 1.5 eV too narrow.", "r²SCAN+U can choose the wrong magnetic order, or give one to a crystal that really has none.", "With a U, an order of the d orbitals can distort a crystal far more than it really does."], "caution": "The crystal's structure or ground state is in some doubt; see the notes after the results.", "values": {"sites": {"Li1": {"Vzz_1e21_V_per_m2": 0.0}, "Li2": {"Vzz_1e21_V_per_m2": 0.0}, "Co": {"Vzz_1e21_V_per_m2": 8.21, "asymmetry": 0.0, "isotope": "59Co", "quadrupole_coupling_size_MHz": 83.3, "highest_NQR_line_MHz": 17.9}, "Br": {"Vzz_1e21_V_per_m2": 6.83, "asymmetry": 0.13, "Vzz_axis": "towards a neighbouring Co", "isotope": "79Br", "quadrupole_coupling_size_MHz": 51.0, "highest_NQR_line_MHz": 25.6}, "Cl": {"Vzz_1e21_V_per_m2": -0.038, "asymmetry": 0.03, "isotope": "35Cl", "quadrupole_coupling_size_MHz": 0.075, "highest_NQR_line_MHz": 0.038}}}, "structure": {"cell": {"a": 7.609, "c": 18.573}, "sites": [["Li", "9d", 0.5, 0, 0.5], ["Li", "9e", 0.5, 0, 0], ["Co", "3a", 0, 0, 0], ["Br", "18h", 0.1621, 0.8379, 0.0806], ["Cl", "6c", 0, 0, 0.2496]], "relaxed_in": "r²SCAN+U (U = 2.3 eV on Co)", "starting_structure": "a calculated one, made by putting other elements into a structure from the Materials Project or the Crystallography Open Database and relaxing it with the learned potential PET-OMat"}, "ground_state": {"method": "r²SCAN+U", "program": "dft", "energy_above_hull_meV_per_atom": 15, "magnetic_order": "antiferromagnetic"}, "notes_on_the_results": {"notes": ["Among the atoms of Br, Vzz lies along 3 different directions.", "By Löwdin's projections, Br's p orbital along the axis of Vzz holds 1.84 electrons, and the two across it 1.91 each on average. These counts move charge from anions to cations, so they compare only between sites with like neighbours, and to about 0.03 electron. In our tests an imbalance of under 0.2 electron followed the gradient poorly.", "At Li1 and Li2, Vzz is under 0.005 in size, and is counted as zero.", "The remaining notes are on the crystal's structure and ground state.", "The crystal's structure is within 0.1 Å of space group Fm-3m.", "The crystal's relaxation began in space group Fm-3m with 15 atoms in the primitive cell, and didn't keep that symmetry.", "The electrons with a U may settle in several states, and this is the lowest that a search found in this cell."]}, "run_times": {"this_property": ["r²SCAN+U single point with electric field gradients (30 atoms, 64 k-points, spin-polarised): 31 s on 16 vCPUs (Intel Xeon).", "r²SCAN+U single point (30 atoms, 64 k-points, spin-polarised): 44 s on 16 vCPUs (Intel Xeon).", "Together these used 20 vCPU-minutes."]}}